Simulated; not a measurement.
{"formula": "Ba2LaSbO6", "space_group": "Fm-3m", "property": "Bader charges", "method": {"name": "r²SCAN, with Bader's analysis of the density", "program": "our DFT code", "known_error": "In our tests on over 100 crystals, our DFT code's and VASP's mean charges of an element differed by 0.01 e in the median, and by about 0.3 e at most, in perchlorates, where our DFT code's match a calculation with all the electrons."}, "notes": ["A Bader charge is not an oxidation state: in a salt it's usually smaller, and in an alloy it also counts how the atoms share the space.", "Our own script averages the atoms' charges, and gives any maximum of the density on a bond between two like atoms of a non-metal or metalloid to those atoms.", "The values leave out spin–orbit coupling.", "The remaining notes are on the crystal's structure and ground state.", "The gap in r²SCAN is typically 20 to 30% too narrow, by our tests."], "caution": "The crystal's structure or ground state is in some doubt; see the notes after the results.", "structure": {"cell": {"a": 8.667}, "sites": [["Ba", "8c", 0.25, 0.25, 0.25], ["La", "4a", 0, 0, 0], ["Sb", "4b", 0.5, 0.5, 0.5], ["O", "24e", 0.2705, 0, 0]], "relaxed_in": "r²SCAN", "starting_structure": "a calculated one from the Open Quantum Materials Database"}, "values": {"mean_charges_e": {"Ba": 1.6, "La": 2.1, "Sb": 3.04, "O": -1.39}, "mean_basin_volumes_Å3": {"Ba": 24.4, "La": 17.1, "Sb": 8.8, "O": 14.7}}, "ground_state": {"method": "r²SCAN", "program": "our DFT code", "energy_above_hull_meV_per_atom": 9, "magnetic_order": "none"}, "notes_on_the_results": {"notes": ["The remaining notes are on the crystal's structure and ground state.", "The crystal lies 9 meV per atom above another structure of this formula, one from the Materials Project in space group R-3."]}, "run_times": {"this_property": ["Our DFT code, r²SCAN single point with Bader charges (10 atoms, 6×6×6 k-mesh): 10 s on 4 vCPUs (AMD EPYC)."]}}